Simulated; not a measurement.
{"formula": "MnAu3", "space_group": "I4/mmm", "property": "optical response and colour of a metal", "method": {"name": "r²SCAN", "program": "dft", "known_error": "In our tests on 21 metals, its reflectance near 633 nm missed the measured one by 4 percentage points in the median, but by 19 to 28 in copper, TiN and AuAl₂, and in an earlier test by 38 in VN."}, "notes": ["The spectrum is that of independent particles, without local fields or spin–orbit coupling. The free electrons' damping isn't calculated, but taken as 0.1 eV. The transitions between bands are smeared by 0.1 eV, and their lifetimes, which would smooth peaks and dips, are left out.", "A reflectance is a flat surface's at normal incidence, and the colour is that of its mirror reflection in daylight. They and ε are means over polarisations. The film is free-standing and has that mean ε, and the sunlight is AM1.5G. The sphere is far smaller than the wavelength, and a value for a range is a mean over photon energy.", "The lowest plasmon is taken as the first energy at which ε₁ rises through zero with an ε₂ under 2, or under 5 if that zero is sharp.", "The remaining notes are on the crystal's structure and ground state.", "r²SCAN can give a metal moments that are too large, or that the real one lacks, and can choose the wrong order."], "caution": "Some of these results are doubtful; see the notes after them.", "structure": {"cell": {"a": 4.091, "c": 8.123}, "sites": [["Mn", "2a", 0, 0, 0], ["Au", "2b", 0, 0, 0.5], ["Au", "4d", 0, 0.5, 0.25]], "relaxed_in": "r²SCAN", "starting_structure": "a calculated one from the Alexandria database"}, "values": {"unscreened_plasma_energy_of_free_electrons_eV": 6.05, "polarisation_of_plasmon_and_onset": "along c", "lowest_plasmon_eV": null, "interband_onset_eV": null, "reflectance_percent": {"450 nm": 55, "550 nm": 59, "633 nm": 60, "650 nm": 60}, "permittivity_at_633_nm": {"ε1": -6.3, "ε2": 17}, "interband_ε2": {"0.5 eV": 74, "0.75 eV": 41, "1 eV": 29, "1.25 eV": 26, "1.5 eV": 19, "2 eV": 17, "3 eV": 11, "5 eV": 6.2}, "plasmonic_quality_−ε1/ε2_at_633_nm": 0.36, "colour_CIELAB": {"L*": 81, "a*": 0, "b*": 3, "C*": 3}, "sunlight_absorbed_by_an_opaque_piece_percent": 33, "daylight_through_a_10_nm_film_percent": 26, "width_of_hyperbolic_range_eV": null, "absorption_of_a_small_sphere_in_water_um2_per_um3": {"400 to 700 nm": 18, "700 to 1350 nm": 4.9}, "mean_interband_ε2_from_800_to_2500_nm": 35}, "ground_state": {"method": "r²SCAN", "program": "dft", "energy_above_hull_meV_per_atom": 16, "magnetic_order": "antiferromagnetic"}, "notes_on_the_results": {"notes": ["The free electrons' plasma energy is 6.05 eV (5.9 across c and 6.3 along c). The plasmon is given for light polarised along c, where the crystal conducts best. That polarisation's ε₁ first rises through zero at 6.60 eV, but with an ε₂ of 3.3 that is too damped to count as a plasmon. With such a loss a zero counts only if its width is under a fifth of its energy, and this one's width is 4.63 eV. That polarisation has no plasmon up to 24 eV.", "For light polarised along c, the ε₂ of the transitions between bands is already over 1 at 0.3 eV, the lowest energy that is looked at, so no onset is given.", "At 633 nm, depending on the polarisation, the reflectance runs from 57 to 62%, a contrast of 6 points by the unrounded values.", "The absorption of a small sphere of it in water has no strong, clear peak between 0.5 and 5 eV, but rises to 80 μm² per μm³ by 5 eV. The sphere's plasmon needs ε₁ near −3.5 and a small ε₂.", "From 7.62 eV to 8 eV, the highest that is looked at, ε₁ is negative for one polarisation and positive for another, and that is the widest of several such stretches. But to count as hyperbolic it has to be larger in size than ε₂ in both, and no such range is 0.05 eV wide. Within that stretch it comes nearest at 7.88 eV, where ε is 0.32 + 3.5i across c and −0.08 + 3.4i along c.", "r²SCAN puts the filled d bands of Au too high, so any transitions from them begin too low, in a true metal by some tenths of an eV. These are the figures of the magnetic order that is given, and can change much with that order. The plasma energy and colour can be far off if the moments are false. Its magnetic order, with its orbitals, has less symmetry than the structure, and so adds to any difference between polarisations. Domains, or warmth, would average that part out.", "The order of its spins splits polarisations that the structure makes alike, so its contrast between polarisations and any hyperbolic range may owe something to that order, and aren't given as values.", "The remaining notes are on the crystal's structure and ground state.", "Another structure of this formula, one from OQMD in space group Pmmn, lies 6 meV per atom below the crystal.", "In its magnetic order, a distortion strains the crystal by up to 0.5%, which is averaged out in the structure that is given."]}, "run_times": {"this_property": ["r²SCAN single point with independent-particle optics (8 atoms, 1,600 k-points, 800-point k-mesh for the optics, 125 bands, k·p interpolation between the k-points, spin-polarised): 2.7 min on 16 vCPUs (AMD EPYC)."]}}